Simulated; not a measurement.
{"material": "amorphous SiO₂/largely crystalline HfO₂ with an oxide layer of 75% W and 25% Lu", "family": "dipole layers between amorphous silica and largely crystalline hafnia", "design": {"dopant": "Lu", "codopant": "W", "share": 75}, "added_cations_1e14_per_cm2": {"Lu": 1.81, "W": 5.44}, "method": "Learned potentials made this structure. NEP89 quenched the two films, and PET-MAD relaxed them, and then, with every mass set to 25 u, melted the middle of the stack at 5000 K, held it at 3200 K for 4.5 ps, cooled it to 1400 K in 9 ps and then to 100 K, and relaxed it. r²SCAN at 500 eV (PAW, Γ point, dipole correction) then relaxed it for up to 12 steps, towards 0.12 eV/Å. Atoms tagged 0 stayed where the potentials put them, and those tagged 2 moved as one body. The undoped stacks' and crystalline oxides' values were calculated beforehand in the DFT code, with the same PAW files. A threshold shift is the vacuum step of a blank, which is the same stack with a layer of HfO₂, less this stack's.", "check_against_measurements": "This method missed its check: for six elements, differences between mean shifts were 0.32 V off, where 0.25 was allowed and predicting no change gives 0.44. That supports a large change's direction, and not its size. The other quantities are unchecked. No measured shift was compared for Lu. No measured shift was compared for W.", "limits": "There is no silicon channel, gate metal or fixed charge, and the layer was put at the interface by hand. The potentials have no explicit long-range electrostatics. PET-MAD's energies favour large dipoles more than r²SCAN's do, so it probably exaggerates differences between layers. The slab's free faces can set its gap. The melt's height is fixed by an assumed volume for each oxide, which the added thickness mostly repeats.", "note": "This is one small glass. Its step scatters from glass to glass by 0.6 to 1.2 V, depending on the layer, so only the mean of many is a prediction. A state's shares are as the DFT code divides it among the atoms, and another division would give other shares.", "zero_of_the_shifts": "The blank only adds HfO₂ to HfO₂, which should shift nothing, yet its vacuum step lies 0.26 ± 0.05 V from that of the stack with no layer, for an unknown cause. So the zero of these shifts is unsure by about that much, and those from the blank were mostly more negative than the measured ones. This layer's mean shift is negative from the blank and positive from the stack with no layer, so the calculation doesn't show which way it moves a threshold.", "threshold_shift_of_all_cells_V": {"mean": -0.038, "standard_error": 0.074, "cells": 126, "mean_from_the_stack_with_no_layer": 0.243}, "r2SCAN": {"vacuum_step_hafnia_less_silica_eV": -2.669, "slab_gap_eV": 2.29, "highest_filled_state_shares": {"O": 0.92, "Si": 0.03, "Hf": 0.0, "Lu": 0.05, "W": 0.0}, "lowest_empty_state_shares": {"O": 0.39, "Si": 0.0, "Hf": 0.02, "Lu": 0.01, "W": 0.59}, "threshold_shift_V": 1.694, "largest_force_left_eV_per_angstrom": 0.12, "dopants": {"Lu": {"effective_coordination_number": 5.48, "oxygen_bond_angstrom": 2.217, "share_of_its_oxygens_on_Si": 0.15, "share_of_its_oxygens_on_Hf": 0.46}, "W": {"effective_coordination_number": 4.3, "oxygen_bond_angstrom": 1.812, "share_of_its_oxygens_on_Si": 0.04, "share_of_its_oxygens_on_Hf": 0.5}}, "Si_O_Si_bridges": 45, "oxygens_on_one_Si": 6, "O_O_bonds": 0}, "structure_from_the_learned_potentials": {"cell_angstrom": [10.5, 10.5, 31.0], "elements": "O O O O O O Si O Si Si Si O O O O O Si Si Si O O O O O O Si Si Si O O O Si O O O O Si O O O O Si O O O O Si Si O O Si Si O O Si O O O O O Si Si Si Si O O O Si O O O Si O O Hf O O Hf O Hf O O O Hf O Hf O O O O Hf O Hf Hf Hf Hf O O O O O O Hf O O O Hf O Hf O O O O Hf O O Hf Hf O O O Hf O O Hf O Hf O O O Hf Hf O O O Hf Hf O O O O Hf O O O O O Lu O O O W W O O O Lu W W O O O O O W O W O O O O O O", "tags": "10111001101101000101001001100010000101111001000010001111001111100101010121112212222122111221211121121122211112112222121221122112211122122111222111111111111111111111111111111", "positions_angstrom": [[7.877, 2.521, 10.226], [5.072, 6.774, 6.744], [6.018, 4.42, 9.633], [7.686, 4.981, 11.582], [1.161, 8.383, 12.146], [7.881, 7.636, 6.407], [1.552, 8.604, 6.75], [5.877, 8.743, 10.936], [4.471, 4.933, 9.839], [4.148, 9.952, 6.582], [2.38, 5.14, 16.96], [4.396, 6.197, 10.846], [2.979, 3.093, 6.651], [3.756, 2.078, 12.821], [3.766, 5.393, 8.474], [9.77, 1.144, 8.839], [4.413, 2.364, 6.883], [5.462, 8.769, 12.522], [8.202, 1.289, 9.243], [3.734, 3.732, 10.692], [1.189, 4.68, 8.233], [5.832, 3.13, 6.575], [1.89, 0.337, 12.401], [2.469, 7.542, 7.614], [9.342, 5.638, 5.686], [1.01, 6.848, 11.747], [3.454, 0.608, 12.16], [9.357, 4.074, 6.133], [6.7, 7.83, 8.599], [0.802, 9.751, 7.613], [1.161, 6.549, 10.141], [0.252, 5.694, 9.094], [4.373, 0.968, 6.035], [9.897, 6.681, 8.094], [2.63, 5.498, 6.151], [8.228, 7.516, 10.625], [3.447, 0.871, 9.036], [2.179, 2.946, 20.38], [0.637, 9.934, 10.224], [5.986, 3.048, 11.9], [10.01, 6.329, 12.174], [7.42, 2.819, 6.855], [1.883, 1.278, 8.853], [4.32, 4.732, 13.062], [0.444, 3.66, 6.045], [4.423, 2.023, 8.471], [1.805, 4.212, 6.776], [0.62, 0.262, 8.852], [6.802, 8.894, 13.352], [3.784, 10.035, 8.175], [9.432, 7.019, 6.554], [6.34, 7.835, 7.021], [4.442, 10.019, 12.811], [9.548, 5.091, 9.974], [7.173, 8.635, 9.964], [2.254, 6.135, 12.5], [8.34, 2.939, 5.447], [7.462, 1.465, 7.788], [4.599, 7.457, 13.022], [3.791, 0.641, 10.58], [4.418, 3.383, 12.154], [8.814, 6.045, 11.091], [3.878, 6.165, 12.395], [3.541, 6.37, 7.199], [8.438, 3.956, 7.531], [7.735, 10.204, 9.722], [2.795, 9.296, 5.877], [6.953, 3.743, 10.803], [5.598, 9.187, 6.457], [9.791, 10.272, 12.526], [0.24, 7.899, 6.01], [0.673, 9.896, 11.848], [7.737, 3.136, 23.535], [5.415, 2.124, 20.03], [0.064, 6.668, 21.48], [7.0, 8.106, 21.207], [7.737, 10.137, 23.536], [3.899, 1.382, 24.032], [6.763, 0.928, 14.83], [1.233, 6.631, 25.127], [7.781, 1.384, 25.492], [10.265, 6.633, 23.734], [10.264, 3.133, 23.736], [6.136, 9.941, 21.784], [2.528, 4.882, 25.504], [1.234, 3.131, 25.128], [9.593, 8.516, 21.884], [6.246, 1.292, 22.431], [3.722, 1.632, 21.936], [7.78, 4.884, 25.491], [6.488, 3.131, 25.122], [1.55, 8.069, 21.093], [9.151, 4.882, 24.02], [6.139, 3.116, 21.795], [8.223, 4.718, 19.925], [3.13, 4.951, 20.239], [0.087, 1.382, 25.548], [4.46, 4.748, 21.823], [7.416, 3.7, 18.293], [5.341, 1.381, 25.553], [9.275, 6.691, 19.945], [2.287, 10.496, 20.51], [1.234, 10.131, 25.128], [0.087, 4.883, 25.55], [2.487, 6.635, 23.546], [4.02, 6.747, 20.02], [5.657, 4.742, 17.702], [2.971, 1.664, 18.509], [0.443, 3.355, 21.532], [10.263, 10.131, 23.737], [1.528, 10.495, 17.141], [10.381, 1.41, 21.853], [5.012, 10.132, 23.74], [6.488, 6.631, 25.121], [2.528, 1.385, 25.505], [5.34, 8.381, 25.553], [8.46, 8.76, 19.824], [9.151, 1.382, 24.02], [6.377, 6.33, 16.507], [2.486, 3.136, 23.545], [7.738, 6.636, 23.535], [5.762, 6.512, 21.19], [10.247, 9.812, 19.698], [2.528, 8.384, 25.502], [3.9, 8.381, 24.031], [10.336, 8.503, 17.378], [3.282, 8.638, 20.25], [5.341, 4.882, 25.553], [7.78, 8.383, 25.49], [6.858, 8.309, 18.505], [0.542, 10.047, 21.473], [1.3, 2.978, 18.413], [0.086, 8.38, 25.55], [5.012, 3.132, 23.74], [2.303, 8.623, 15.435], [6.488, 10.13, 25.122], [9.151, 8.382, 24.02], [4.353, 4.082, 18.99], [4.728, 10.224, 20.14], [9.541, 4.858, 21.919], [5.012, 6.631, 23.739], [3.899, 4.881, 24.032], [2.486, 10.138, 23.546], [6.998, 5.01, 21.614], [9.164, 6.08, 16.545], [7.86, 2.863, 20.732], [6.486, 5.84, 19.363], [8.517, 9.73, 14.037], [3.911, 5.501, 16.808], [6.039, 0.912, 17.526], [4.51, 8.419, 21.917], [10.088, 10.498, 17.383], [3.715, 1.356, 20.158], [1.848, 3.631, 16.63], [7.808, 8.714, 15.922], [5.524, 3.228, 16.138], [7.469, 1.615, 19.058], [3.047, 9.614, 16.593], [10.379, 7.193, 16.093], [8.432, 10.27, 18.099], [9.671, 0.24, 15.72], [1.854, 5.119, 18.56], [10.234, 3.694, 19.683], [3.154, 8.738, 18.199], [5.525, 1.459, 15.943], [7.586, 10.452, 20.499], [6.457, 8.07, 16.79], [10.246, 1.713, 18.003], [3.84, 0.67, 15.749], [1.484, 5.209, 21.437], [1.437, 6.203, 16.117], [4.942, 8.93, 16.311], [9.938, 7.958, 14.577]]}, "structure_after_r2SCAN": {"cell_angstrom": [10.5, 10.5, 31.0], "elements": "O O O O O O Si O Si Si Si O O O O O Si Si Si O O O O O O Si Si Si O O O Si O O O O Si O O O O Si O O O O Si Si O O Si Si O O Si O O O O O Si Si Si Si O O O Si O O O Si O O Hf O O Hf O Hf O O O Hf O Hf O O O O Hf O Hf Hf Hf Hf O O O O O O Hf O O O Hf O Hf O O O O Hf O O Hf Hf O O O Hf O O Hf O Hf O O O Hf Hf O O O Hf Hf O O O O Hf O O O O O Lu O O O W W O O O Lu W W O O O O O W O W O O O O O O", "tags": "10111001101101000101001001100010000101111001000010001111001111100101010121112212222122111221211121121122211112112222121221122112211122122111222111111111111111111111111111111", "positions_angstrom": [[7.871, 2.513, 10.237], [5.072, 6.774, 6.744], [6.014, 4.419, 9.634], [7.686, 4.973, 11.58], [1.13, 8.372, 12.153], [7.881, 7.636, 6.407], [1.552, 8.604, 6.75], [5.924, 8.728, 10.984], [4.468, 4.935, 9.837], [4.148, 9.952, 6.582], [2.47, 5.152, 17.028], [4.389, 6.195, 10.85], [2.979, 3.093, 6.651], [3.741, 2.072, 12.812], [3.766, 5.393, 8.474], [9.77, 1.144, 8.839], [4.413, 2.364, 6.883], [5.481, 8.772, 12.557], [8.202, 1.289, 9.243], [3.728, 3.734, 10.687], [1.189, 4.68, 8.233], [5.832, 3.13, 6.575], [1.892, 0.316, 12.405], [2.469, 7.542, 7.614], [9.342, 5.638, 5.686], [1.004, 6.837, 11.75], [3.454, 0.598, 12.155], [9.357, 4.074, 6.133], [6.7, 7.83, 8.599], [0.802, 9.751, 7.613], [1.158, 6.543, 10.147], [0.252, 5.694, 9.094], [4.373, 0.968, 6.035], [9.897, 6.681, 8.094], [2.63, 5.498, 6.151], [8.248, 7.509, 10.62], [3.447, 0.871, 9.036], [2.27, 3.115, 20.514], [0.614, 9.941, 10.233], [5.975, 3.044, 11.899], [10.01, 6.302, 12.179], [7.42, 2.819, 6.855], [1.883, 1.278, 8.853], [4.307, 4.724, 13.06], [0.444, 3.66, 6.045], [4.423, 2.023, 8.471], [1.805, 4.212, 6.776], [0.62, 0.262, 8.852], [6.796, 8.943, 13.44], [3.784, 10.035, 8.175], [9.432, 7.019, 6.554], [6.34, 7.835, 7.021], [4.444, 10.014, 12.818], [9.549, 5.082, 9.969], [7.187, 8.628, 9.966], [2.26, 6.152, 12.515], [8.34, 2.939, 5.447], [7.462, 1.465, 7.788], [4.632, 7.443, 13.039], [3.794, 0.628, 10.578], [4.403, 3.377, 12.146], [8.816, 6.034, 11.086], [3.884, 6.166, 12.399], [3.541, 6.37, 7.199], [8.438, 3.956, 7.531], [7.739, 10.199, 9.724], [2.795, 9.296, 5.877], [6.946, 3.739, 10.802], [5.598, 9.187, 6.457], [9.795, 10.267, 12.569], [0.24, 7.899, 6.01], [0.668, 9.888, 11.853], [7.833, 3.37, 23.696], [5.592, 2.228, 20.141], [0.176, 6.888, 21.671], [7.081, 8.322, 21.397], [7.832, 10.371, 23.696], [3.994, 1.616, 24.193], [6.912, 1.027, 14.929], [1.329, 6.865, 25.288], [7.876, 1.618, 25.653], [10.361, 6.867, 23.894], [10.36, 3.367, 23.896], [6.229, 10.185, 21.915], [2.623, 5.116, 25.664], [1.329, 3.365, 25.289], [9.685, 8.736, 22.057], [6.388, 1.515, 22.626], [3.919, 1.952, 22.081], [7.876, 5.117, 25.651], [6.583, 3.364, 25.283], [1.653, 8.308, 21.31], [9.246, 5.116, 24.181], [6.204, 3.297, 21.926], [8.316, 4.944, 20.118], [3.225, 5.144, 20.352], [0.183, 1.616, 25.709], [4.516, 5.0, 21.99], [7.569, 3.904, 18.466], [5.436, 1.615, 25.714], [9.402, 6.902, 20.124], [2.416, 10.752, 20.713], [1.329, 10.364, 25.289], [0.182, 5.117, 25.71], [2.582, 6.869, 23.707], [4.094, 6.961, 20.145], [5.802, 4.872, 17.868], [3.143, 1.88, 18.642], [0.541, 3.572, 21.668], [10.359, 10.365, 23.898], [1.621, 10.869, 17.269], [10.495, 1.632, 22.02], [5.107, 10.365, 23.901], [6.583, 6.864, 25.282], [2.624, 1.619, 25.665], [5.436, 8.614, 25.714], [8.561, 8.943, 20.03], [9.246, 1.616, 24.181], [6.419, 6.513, 16.729], [2.581, 3.37, 23.706], [7.834, 6.869, 23.696], [5.838, 6.712, 21.346], [10.362, 9.996, 19.873], [2.624, 8.618, 25.663], [3.995, 8.615, 24.191], [10.609, 8.712, 17.448], [3.372, 8.851, 20.438], [5.436, 5.115, 25.714], [7.875, 8.617, 25.65], [6.984, 8.462, 18.694], [0.651, 10.264, 21.631], [1.341, 3.052, 18.532], [0.182, 8.614, 25.711], [5.107, 3.365, 23.901], [2.398, 8.87, 15.667], [6.583, 10.364, 25.283], [9.247, 8.615, 24.18], [4.564, 4.254, 19.254], [4.816, 10.41, 20.306], [9.643, 5.082, 22.079], [5.108, 6.864, 23.899], [3.994, 5.115, 24.192], [2.581, 10.372, 23.707], [7.068, 5.217, 21.804], [9.363, 6.31, 16.772], [7.961, 3.082, 20.906], [6.598, 6.04, 19.538], [8.511, 9.824, 14.111], [4.027, 5.39, 16.902], [6.33, 1.078, 17.674], [4.596, 8.628, 22.089], [10.171, 10.623, 17.481], [3.859, 1.594, 20.303], [1.82, 3.682, 16.734], [7.878, 8.848, 16.042], [5.8, 3.36, 16.282], [7.798, 1.822, 19.185], [3.129, 9.904, 16.798], [10.594, 7.349, 16.2], [8.564, 10.309, 18.239], [9.731, 0.387, 15.833], [1.998, 5.172, 18.645], [10.328, 3.867, 19.83], [3.168, 9.036, 18.398], [5.747, 1.598, 16.105], [7.698, 10.662, 20.649], [6.55, 8.256, 16.986], [10.179, 1.854, 18.198], [4.014, 0.901, 15.95], [1.581, 5.428, 21.547], [1.624, 6.298, 16.195], [5.028, 9.15, 16.601], [10.056, 8.047, 14.692]]}, "run_times": ["melt and quench of 2 cells with the learned potential PET-MAD, 64 runs (173 atoms): 2,756 to 6,761 s each on 4 vCPUs (AMD EPYC, Intel Xeon).", "r²SCAN relaxation, 127 runs (173 atoms): 136 to 1,190 s each on 16 vCPUs (AMD EPYC, Intel Xeon).", "HSE06 single point, 4 runs (173 atoms): 491 to 932 s each on 16 vCPUs (AMD EPYC, Intel Xeon)."]}